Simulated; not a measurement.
{"material": "amorphous SiO₂/largely crystalline HfO₂ with an oxide layer of 75% Ge and 25% Ta", "family": "dipole layers between amorphous silica and largely crystalline hafnia", "design": {"dopant": "Ta", "codopant": "Ge", "share": 75}, "added_cations_1e14_per_cm2": {"Ge": 5.44, "Ta": 1.81}, "method": "Learned potentials made this structure. NEP89 quenched the two films, and PET-MAD relaxed them, and then, with every mass set to 25 u, melted the middle of the stack at 5000 K, held it at 3200 K for 4.5 ps, cooled it to 1400 K in 9 ps and then to 100 K, and relaxed it. r²SCAN at 500 eV (PAW, Γ point, dipole correction) then relaxed it for up to 12 steps, towards 0.12 eV/Å. Atoms tagged 0 stayed where the potentials put them, and those tagged 2 moved as one body. The undoped stacks' and crystalline oxides' values were calculated beforehand in the DFT code, with the same PAW files. A threshold shift is the vacuum step of a blank, which is the same stack with a layer of HfO₂, less this stack's.", "check_against_measurements": "This method missed its check: for six elements, differences between mean shifts were 0.32 V off, where 0.25 was allowed and predicting no change gives 0.44. That supports a large change's direction, and not its size. The other quantities are unchecked. No measured shift was compared for Ge.", "limits": "There is no silicon channel, gate metal or fixed charge, and the layer was put at the interface by hand. The potentials have no explicit long-range electrostatics. PET-MAD's energies favour large dipoles more than r²SCAN's do, so it probably exaggerates differences between layers. The slab's free faces can set its gap. The melt's height is fixed by an assumed volume for each oxide, which the added thickness mostly repeats.", "note": "This is one small glass. Its step scatters from glass to glass by 0.6 to 1.2 V, depending on the layer, so only the mean of many is a prediction. A state's shares are as the DFT code divides it among the atoms, and another division would give other shares.", "zero_of_the_shifts": "The blank only adds HfO₂ to HfO₂, which should shift nothing, yet its vacuum step lies 0.26 ± 0.05 V from that of the stack with no layer, for an unknown cause. So the zero of these shifts is unsure by about that much, and those from the blank were mostly more negative than the measured ones. This layer's mean shift is negative from the blank and positive from the stack with no layer, so the calculation doesn't show which way it moves a threshold.", "threshold_shift_of_all_cells_V": {"mean": -0.209, "standard_error": 0.072, "cells": 126, "mean_from_the_stack_with_no_layer": 0.06}, "r2SCAN": {"vacuum_step_hafnia_less_silica_eV": -0.656, "slab_gap_eV": 3.616, "highest_filled_state_shares": {"O": 0.94, "Si": 0.0, "Hf": 0.06, "Ge": 0.0, "Ta": 0.0}, "lowest_empty_state_shares": {"O": 0.46, "Si": 0.01, "Hf": 0.07, "Ge": 0.16, "Ta": 0.3}, "threshold_shift_V": -0.312, "largest_force_left_eV_per_angstrom": 0.098, "dopants": {"Ge": {"effective_coordination_number": 3.95, "oxygen_bond_angstrom": 1.757, "share_of_its_oxygens_on_Si": 0.29, "share_of_its_oxygens_on_Hf": 0.52}, "Ta": {"effective_coordination_number": 4.5, "oxygen_bond_angstrom": 1.925, "share_of_its_oxygens_on_Si": 0.0, "share_of_its_oxygens_on_Hf": 0.82}}, "Si_O_Si_bridges": 44, "oxygens_on_one_Si": 8, "O_O_bonds": 0}, "structure_from_the_learned_potentials": {"cell_angstrom": [10.5, 10.5, 30.0], "elements": "O O O Si O O Si O O Si Si Si O O Si Si O Si O Si O Si Si Si O O Si O Si O O O Si Si O O Si O O Si O O Si O O O O O O O O O O Si O Si Si O O Si O O O O O O O O Si O O O O Hf Hf O O O O O O O O Hf Hf O O Hf O O O Hf O O O O Hf Hf O O O O Hf O Hf O O O Hf O Hf Hf O O O O O Hf Hf Hf O O O Hf Hf O O Hf O Hf O O O Hf O Hf O O O O Hf O Hf O O O O O O Ge Ge O O O O O O O Ge O Ta Ge O Ge Ge O O Ta O", "tags": "0110111100111100010000100000110111010111101111010000110011100111100010102121122122212112121111111122221112222122121112211221221112222211211222111111111111111111111111111", "positions_angstrom": [[9.99, 1.163, 5.62], [6.558, 1.486, 10.747], [8.965, 10.099, 13.158], [6.334, 0.602, 7.409], [10.406, 8.332, 9.545], [7.955, 5.256, 12.637], [8.357, 3.82, 12.042], [0.379, 9.41, 11.677], [8.33, 4.993, 8.112], [7.31, 4.896, 9.376], [0.079, 1.597, 9.452], [4.117, 8.522, 10.019], [8.158, 9.677, 10.834], [0.876, 2.524, 10.497], [10.016, 8.405, 8.0], [2.273, 7.023, 7.23], [2.165, 5.665, 6.331], [7.654, 6.624, 11.839], [5.89, 4.426, 8.696], [10.462, 2.546, 6.409], [2.137, 4.033, 8.401], [7.879, 7.685, 6.186], [3.738, 4.23, 12.05], [8.198, 4.75, 6.495], [9.816, 9.944, 7.499], [5.176, 10.099, 6.857], [4.969, 8.501, 7.079], [7.59, 0.715, 6.391], [6.096, 2.001, 12.203], [7.247, 6.271, 10.278], [8.616, 7.689, 7.624], [4.897, 3.107, 12.152], [0.878, 3.775, 11.496], [9.263, 9.155, 11.895], [2.608, 6.528, 8.755], [7.963, 3.846, 10.451], [9.007, 10.452, 6.174], [2.221, 3.672, 12.464], [3.615, 4.648, 10.488], [7.692, 0.54, 10.113], [2.978, 0.386, 12.795], [3.49, 7.952, 6.635], [9.342, 10.315, 14.688], [8.95, 7.577, 12.021], [9.063, 1.377, 9.952], [2.739, 10.206, 15.774], [8.546, 9.016, 5.422], [9.97, 3.687, 12.298], [6.987, 0.029, 8.774], [0.841, 7.789, 7.279], [8.214, 6.169, 5.652], [1.482, 3.083, 6.048], [4.248, 7.172, 10.884], [4.379, 10.116, 12.485], [6.249, 7.796, 6.341], [5.566, 3.624, 7.297], [2.375, 5.134, 9.563], [6.437, 7.324, 12.635], [0.964, 0.258, 9.45], [2.477, 4.132, 6.816], [10.492, 2.224, 7.991], [7.462, 2.686, 12.8], [4.679, 9.772, 10.909], [2.524, 8.85, 9.921], [4.113, 5.527, 13.011], [5.664, 2.043, 7.609], [4.088, 3.887, 6.669], [4.992, 8.235, 8.668], [1.027, 9.339, 10.187], [6.736, 4.058, 6.248], [1.083, 5.124, 10.581], [9.41, 3.754, 6.065], [3.582, 0.368, 22.564], [8.986, 0.505, 20.551], [2.17, 5.625, 23.049], [3.976, 7.634, 15.879], [10.427, 9.548, 17.723], [8.79, 2.127, 24.528], [8.792, 9.122, 24.529], [2.909, 2.05, 20.752], [1.055, 0.376, 22.763], [6.306, 3.877, 22.764], [0.733, 9.126, 24.575], [6.354, 5.575, 19.352], [10.086, 0.375, 24.156], [2.024, 3.948, 19.299], [8.524, 6.255, 16.487], [2.171, 9.125, 23.049], [3.811, 2.41, 14.845], [8.791, 5.627, 24.531], [4.965, 8.886, 20.495], [1.409, 2.058, 18.942], [7.87, 0.42, 18.897], [2.172, 0.112, 18.992], [10.327, 4.554, 17.962], [10.093, 7.319, 18.634], [3.685, 7.327, 20.41], [6.718, 2.221, 19.026], [8.834, 7.37, 22.571], [3.541, 9.123, 24.522], [8.834, 0.371, 22.572], [0.732, 2.126, 24.576], [8.932, 8.109, 17.09], [4.635, 9.432, 17.982], [0.932, 5.694, 19.181], [6.307, 0.378, 22.763], [3.581, 3.872, 22.565], [1.053, 3.875, 22.761], [4.834, 7.375, 24.15], [7.543, 4.185, 18.247], [7.422, 9.126, 23.056], [2.169, 2.126, 23.048], [7.667, 9.176, 20.883], [5.98, 2.126, 24.577], [2.422, 5.713, 20.89], [6.318, 1.678, 17.127], [0.057, 1.611, 20.261], [4.834, 0.374, 24.149], [10.086, 3.875, 24.155], [2.352, 1.108, 14.5], [0.107, 1.799, 17.477], [1.056, 7.375, 22.762], [6.307, 7.377, 22.765], [3.65, 4.028, 20.518], [4.834, 3.875, 24.15], [5.981, 5.625, 24.577], [7.565, 5.797, 20.879], [6.436, 9.408, 19.134], [2.415, 9.019, 20.916], [7.421, 2.126, 23.055], [3.539, 2.124, 24.519], [3.541, 5.627, 24.52], [0.734, 5.624, 24.575], [10.086, 7.374, 24.154], [7.651, 2.051, 20.867], [8.902, 7.313, 20.471], [3.583, 7.371, 22.564], [5.316, 3.674, 19.419], [10.208, 9.164, 20.487], [8.831, 3.874, 22.572], [7.421, 5.626, 23.057], [5.98, 9.128, 24.576], [3.703, 0.136, 20.444], [10.281, 5.909, 20.691], [7.405, 7.453, 18.888], [0.118, 0.934, 14.78], [7.243, 9.277, 17.104], [2.392, 5.354, 16.895], [5.418, 0.808, 19.708], [3.927, 6.246, 16.919], [4.718, 7.123, 12.551], [4.207, 8.656, 13.248], [4.654, 6.559, 18.499], [9.033, 3.502, 15.747], [8.187, 0.738, 15.346], [3.133, 2.416, 17.582], [5.424, 10.111, 15.335], [2.142, 7.459, 18.892], [10.376, 2.412, 15.91], [5.565, 0.653, 12.936], [0.984, 9.027, 19.113], [8.838, 4.664, 17.099], [1.457, 2.993, 15.336], [6.76, 0.284, 16.231], [4.176, 9.345, 16.316], [9.529, 8.879, 15.352], [4.762, 4.784, 16.312], [3.243, 3.572, 16.22], [4.928, 5.726, 20.804]]}, "structure_after_r2SCAN": {"cell_angstrom": [10.5, 10.5, 30.0], "elements": "O O O Si O O Si O O Si Si Si O O Si Si O Si O Si O Si Si Si O O Si O Si O O O Si Si O O Si O O Si O O Si O O O O O O O O O O Si O Si Si O O Si O O O O O O O O Si O O O O Hf Hf O O O O O O O O Hf Hf O O Hf O O O Hf O O O O Hf Hf O O O O Hf O Hf O O O Hf O Hf Hf O O O O O Hf Hf Hf O O O Hf Hf O O Hf O Hf O O O Hf O Hf O O O O Hf O Hf O O O O O O Ge Ge O O O O O O O Ge O Ta Ge O Ge Ge O O Ta O", "tags": "0110111100111100010000100000110111010111101111010000110011100111100010102121122122212112121111111122221112222122121112211221221112222211211222111111111111111111111111111", "positions_angstrom": [[9.99, 1.163, 5.62], [6.499, 1.458, 10.774], [9.06, 9.825, 13.444], [6.334, 0.602, 7.409], [10.383, 8.345, 9.548], [7.909, 5.242, 12.626], [8.325, 3.806, 12.041], [0.353, 9.432, 11.694], [8.33, 4.993, 8.112], [7.31, 4.896, 9.376], [0.054, 1.601, 9.458], [4.099, 8.526, 10.038], [8.14, 9.778, 11.032], [0.843, 2.534, 10.501], [10.016, 8.405, 8.0], [2.273, 7.023, 7.23], [2.165, 5.665, 6.331], [7.652, 6.615, 11.822], [5.89, 4.426, 8.696], [10.462, 2.546, 6.409], [2.137, 4.033, 8.401], [7.879, 7.685, 6.186], [3.716, 4.209, 12.064], [8.198, 4.75, 6.495], [9.816, 9.944, 7.499], [5.176, 10.099, 6.857], [4.969, 8.501, 7.079], [7.59, 0.715, 6.391], [6.059, 1.963, 12.246], [7.242, 6.269, 10.264], [8.616, 7.689, 7.624], [4.848, 3.057, 12.194], [0.856, 3.784, 11.504], [9.265, 9.134, 12.014], [2.608, 6.528, 8.755], [7.938, 3.832, 10.447], [9.007, 10.452, 6.174], [2.191, 3.695, 12.475], [3.603, 4.628, 10.496], [7.663, 0.54, 10.146], [2.967, 0.304, 13.05], [3.49, 7.952, 6.635], [9.332, 10.041, 15.004], [8.963, 7.546, 11.978], [9.028, 1.377, 9.928], [2.794, 10.001, 16.053], [8.546, 9.016, 5.422], [9.94, 3.699, 12.288], [6.987, 0.029, 8.774], [0.841, 7.789, 7.279], [8.214, 6.169, 5.652], [1.482, 3.083, 6.048], [4.234, 7.169, 10.892], [4.353, 10.07, 12.605], [6.249, 7.796, 6.341], [5.566, 3.624, 7.297], [2.371, 5.131, 9.568], [6.442, 7.337, 12.6], [0.944, 0.263, 9.468], [2.477, 4.132, 6.816], [10.492, 2.224, 7.991], [7.441, 2.661, 12.799], [4.604, 9.756, 11.003], [2.501, 8.847, 9.924], [4.138, 5.502, 13.0], [5.664, 2.043, 7.609], [4.088, 3.887, 6.669], [4.992, 8.235, 8.668], [1.001, 9.343, 10.205], [6.736, 4.058, 6.248], [1.07, 5.125, 10.572], [9.41, 3.754, 6.065], [3.464, 0.115, 23.086], [8.862, 0.247, 21.066], [2.051, 5.372, 23.571], [3.878, 7.386, 16.281], [10.474, 9.224, 18.113], [8.672, 1.873, 25.05], [8.674, 8.869, 25.052], [2.802, 1.79, 21.25], [0.936, 0.122, 23.286], [6.187, 3.623, 23.286], [0.614, 8.873, 25.098], [6.235, 5.312, 19.839], [9.968, 0.121, 24.678], [1.952, 3.69, 19.781], [8.557, 5.972, 16.962], [2.052, 8.871, 23.571], [3.768, 2.211, 15.205], [8.673, 5.373, 25.053], [4.823, 8.619, 20.874], [1.353, 1.788, 19.389], [7.784, 0.137, 19.398], [2.128, -0.16, 19.483], [10.204, 4.23, 18.559], [9.98, 7.058, 19.16], [3.559, 7.061, 20.933], [6.6, 1.931, 19.5], [8.715, 7.116, 23.093], [3.422, 8.869, 25.044], [8.716, 0.117, 23.095], [0.614, 1.872, 25.099], [8.962, 7.852, 17.488], [4.688, 9.195, 18.28], [0.791, 5.418, 19.752], [6.188, 0.124, 23.285], [3.463, 3.619, 23.088], [0.935, 3.622, 23.283], [4.716, 7.122, 24.672], [7.418, 3.93, 18.701], [7.304, 8.873, 23.578], [2.05, 1.873, 23.57], [7.541, 8.915, 21.384], [5.862, 1.872, 25.099], [2.294, 5.442, 21.415], [6.339, 1.361, 17.57], [-0.052, 1.304, 20.639], [4.715, 0.121, 24.671], [9.968, 3.621, 24.677], [2.349, 0.906, 14.819], [0.162, 1.491, 17.845], [0.937, 7.121, 23.285], [6.189, 7.123, 23.287], [3.546, 3.767, 21.034], [4.716, 3.621, 24.672], [5.862, 5.371, 25.1], [7.434, 5.546, 21.375], [6.348, 9.126, 19.554], [2.299, 8.769, 21.438], [7.302, 1.873, 23.577], [3.421, 1.87, 25.041], [3.422, 5.373, 25.042], [0.615, 5.37, 25.097], [9.968, 7.121, 24.677], [7.525, 1.786, 21.352], [8.76, 7.062, 20.973], [3.465, 7.117, 23.086], [5.224, 3.394, 19.952], [10.09, 8.926, 20.952], [8.713, 3.62, 23.095], [7.303, 5.372, 23.579], [5.862, 8.874, 25.099], [3.606, -0.117, 20.977], [10.147, 5.665, 21.247], [7.277, 7.181, 19.368], [0.09, 0.684, 15.137], [7.307, 9.024, 17.533], [2.299, 5.106, 17.277], [5.288, 0.536, 20.148], [3.83, 6.009, 17.352], [4.728, 7.1, 12.554], [4.23, 8.59, 13.334], [4.517, 6.281, 18.959], [9.005, 3.218, 16.249], [8.141, 0.44, 15.633], [3.051, 2.205, 17.984], [5.485, 9.814, 15.658], [2.025, 7.181, 19.424], [10.359, 2.13, 16.302], [5.55, 0.62, 13.014], [0.902, 8.765, 19.618], [8.77, 4.372, 17.607], [1.401, 2.765, 15.682], [6.779, -0.005, 16.624], [4.193, 9.096, 16.631], [9.513, 8.629, 15.725], [4.698, 4.558, 16.75], [3.178, 3.347, 16.615], [4.807, 5.474, 21.29]]}, "run_times": ["melt and quench of 2 cells with the learned potential PET-MAD, 64 runs (169 atoms): 2,138 to 6,758 s each on 4 vCPUs (AMD EPYC, Intel Xeon).", "r²SCAN relaxation, 127 runs (169 atoms): 109 to 902 s each on 16 vCPUs (AMD EPYC, Intel Xeon).", "HSE06 single point, 4 runs (169 atoms): 449 to 876 s each on 16 vCPUs (AMD EPYC, Intel Xeon)."]}